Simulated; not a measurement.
{"formula": "CaPd2Sn", "space_group": "R-3m", "property": "optical response and colour of a metal", "method": {"name": "r²SCAN", "program": "dft", "known_error": "In our tests on 21 metals, its reflectance near 633 nm missed the measured one by 4 percentage points in the median, but by 19 to 28 in copper, TiN and AuAl₂, and in an earlier test by 38 in VN."}, "notes": ["The spectrum is that of independent particles, without local fields or spin–orbit coupling. The free electrons' damping isn't calculated, but taken as 0.1 eV. The transitions between bands are smeared by 0.1 eV, and their lifetimes, which would smooth peaks and dips, are left out.", "The lowest plasmon is taken as the first energy at which ε₁ rises through zero with an ε₂ under 2, or under 5 if that zero is sharp. The strongest peak of energy loss can lie far higher. Over 8 eV ε₁ often grazes zero, so the plasmon can be many eV wide, and another zero could have counted. Its energy hasn't been tested against measurement."], "caution": "The crystal's structure or ground state is in some doubt; see the notes after the results.", "structure": {"cell": {"a": 4.597, "c": 13.972}, "sites": [["Ca", "3a", 0, 0, 0], ["Pd", "6c", 0, 0, 0.2068], ["Sn", "3b", 0, 0, 0.5]], "relaxed_in": "r²SCAN", "starting_structure": "a calculated one from the Alexandria database"}, "values": {"unscreened_plasma_energy_of_free_electrons_eV": 6.46, "least_unscreened_plasma_energy_over_polarisations_eV": 5.01, "polarisation_of_plasmon_and_onset": "across c", "lowest_plasmon_eV": 10.98, "interband_onset_eV": null, "reflectance_percent": {"450 nm": 38, "550 nm": 46, "633 nm": 51, "650 nm": 53}, "permittivity_at_633_nm": {"ε1": -3.4, "ε2": 4.2}, "interband_ε2": {"0.5 eV": 7.3, "0.75 eV": 4.9, "1 eV": 8.5, "1.25 eV": 5.5, "1.5 eV": 3.9, "2 eV": 3.9, "3 eV": 5.8, "5 eV": 6.3}, "plasmonic_quality_−ε1/ε2_at_633_nm": 0.81, "colour_CIELAB": {"L*": 74, "a*": -2, "b*": 9, "C*": 9}, "sunlight_absorbed_by_an_opaque_piece_percent": 35, "daylight_through_a_10_nm_film_percent": 51, "width_of_hyperbolic_range_eV": 0.17, "absorption_of_a_small_sphere_in_water_um2_per_um3": {"400 to 700 nm": 34, "700 to 1350 nm": 10}, "mean_interband_ε2_from_800_to_2500_nm": 6.0}, "ground_state": {"method": "r²SCAN", "program": "dft", "energy_above_hull_meV_per_atom": 41, "magnetic_order": "none"}, "notes_on_the_results": {"notes": ["A reflectance is a flat surface's at normal incidence, and the colour is that of its mirror reflection in daylight. They and ε are means over polarisations. The film is free-standing, and the sunlight is AM1.5G. The sphere is far smaller than the wavelength, and a value for a range is a mean over photon energy.", "The crystal is so anisotropic that the film is calculated from the whole tensor of ε, and not from its mean. The film's value is the daylight that passes through flat grains which are much wider than the wavelength, averaged over all their orientations, for unpolarised light that falls face on. A single crystal 10 nm thick would pass 47 to 56%, depending on its orientation. A film whose grains are far smaller than its thickness would pass 52%, by Bruggeman's effective medium. We haven't tested either model of the grains against a measured film, and grains of a size between them can give a value outside both.", "The free electrons' plasma energy is 6.46 eV (7.1 across c and 5.0 along c). The plasmon is given for light polarised across c, where the crystal conducts best. That polarisation's ε₁ first rises through zero at 3.02 eV, but with an ε₂ of 4.4 that is too damped to count as a plasmon. With such a loss a zero counts only if its width is under a fifth of its energy, and this one's width is 2.16 eV. The lowest zero that is sharp, or has little loss, is the plasmon at 10.98 eV. By axis, the lowest plasmons are: none under 8 eV (a zero at 3.02 eV is too damped) across c and 1.71 eV along c.", "Up to 8 eV, the mean ε₂ of the transitions between bands has local peaks of 10 at 0.9 eV and 7.7 at 4.6 eV. For light polarised across c, the ε₂ of the transitions between bands is already over 1 at 0.3 eV, the lowest energy that is looked at, so no onset is given. A clear window, in which it stays under 1 just above the plasmon, is looked for only where the plasmon lies under 5 eV.", "At 633 nm, by axis, ε is −6.9 + 4.9i across c and 3.6 + 2.8i along c. Depending on the polarisation, it reflects 68% across c and 16% along c, a contrast of 53 points by the unrounded values.", "Between 0.5 and 5 eV, a small sphere of it in water absorbs with its most prominent peak at 1.53 eV, where its cross-section for each volume is 29 μm² per μm³ and ε is −3.3 + 2.1i for the polarisation that absorbs most. By 5 eV that cross-section has risen further, to 67. The sphere's plasmon needs ε₁ near −3.5 and a small ε₂.", "From 1.87 eV to 2.04 eV the crystal is hyperbolic: ε₁ is negative for one polarisation and positive for another, and in both larger in size than ε₂. The loss matters least at 1.98 eV, where ε is −6.5 + 5.0i across c and 3.8 + 3.0i along c. Its lower end is set by the positive ε₁, and just beyond it ε is 2.3 + 2.4i along c. Its upper end is set by the negative ε₁, and just beyond it ε is −5.6 + 5.6i across c.", "The remaining notes are on the crystal's structure and ground state.", "The crystal lies 41 meV per atom above another structure of this formula, one built by analogy with a form of EuPd₂Ge, in space group Pna2_1."]}, "run_times": {"this_property": ["r²SCAN single point with independent-particle optics (4 atoms, 700 k-points, 175-point k-mesh for the optics, 71 bands, k·p interpolation between the k-points): 46 s on 4 vCPUs (Intel Xeon)."]}}